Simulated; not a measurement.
{"formula": "Ta3NbZn8", "space_group": "P3m1", "property": "electric field gradients and quadrupole couplings", "method": {"name": "r²SCAN", "program": "dft", "known_error": "In our tests on 74 crystals, 83 quadrupole couplings of various elements lay typically 10% from the measured ones, and within 25% four times in five, though small ones can be far off."}, "notes": ["The gradients are for atoms at rest. Vzz is the tensor's principal value of largest size. A coupling is the size of eQVzz/h, for the isotope's tabulated quadrupole moment Q (Stone, IAEA, INDC(NDS)-0833, 2021). A site's number counts its element's sites in the structure's order.", "Spin–orbit coupling is left out, which can move the gradients at and beside Ta. In our tests it moved some heavy elements' by next to nothing, and Bi's in Bi₂Se₃ by over half."], "structure": {"cell": {"a": 5.014, "c": 8.043}, "sites": [["Ta", "1a", 0, 0, 0], ["Ta", "1a", 0, 0, 0.3634], ["Ta", "1b", "1/3", "2/3", 0.4999], ["Nb", "1b", "1/3", "2/3", 0.8638], ["Zn", "1c", "2/3", "1/3", 0.4315], ["Zn", "1c", "2/3", "1/3", 0.9317], ["Zn", "3d", 0.4943, 0.5057, 0.1818], ["Zn", "3d", 0.8391, 0.1609, 0.6813]], "relaxed_in": "r²SCAN", "starting_structure": "a guess, made by putting other elements into another crystal's structure, and relaxing or resizing it with learned potentials"}, "values": {"sites": {"Ta1": {"Vzz_1e21_V_per_m2": -4.79, "asymmetry": 0.0, "isotope": "181Ta", "quadrupole_coupling_size_MHz": 367, "highest_NQR_line_MHz": 78.7}, "Ta2": {"Vzz_1e21_V_per_m2": -4.24, "asymmetry": 0.0, "isotope": "181Ta", "quadrupole_coupling_size_MHz": 325, "highest_NQR_line_MHz": 69.6}, "Ta3": {"Vzz_1e21_V_per_m2": -2.24, "asymmetry": 0.0, "isotope": "181Ta", "quadrupole_coupling_size_MHz": 172, "highest_NQR_line_MHz": 36.9}, "Nb": {"Vzz_1e21_V_per_m2": -1.08, "asymmetry": 0.0, "Vzz_axis": "along c (towards a neighbouring Ta)", "isotope": "93Nb", "quadrupole_coupling_size_MHz": 8.33, "highest_NQR_line_MHz": 1.39}, "Zn1": {"Vzz_1e21_V_per_m2": 4.43, "asymmetry": 0.0, "isotope": "67Zn", "quadrupole_coupling_size_MHz": 13.1, "highest_NQR_line_MHz": 3.92}, "Zn2": {"Vzz_1e21_V_per_m2": 4.48, "asymmetry": 0.0, "isotope": "67Zn", "quadrupole_coupling_size_MHz": 13.2, "highest_NQR_line_MHz": 3.97}, "Zn3": {"Vzz_1e21_V_per_m2": 5.21, "asymmetry": 0.2, "isotope": "67Zn", "quadrupole_coupling_size_MHz": 15.4, "highest_NQR_line_MHz": 4.58}, "Zn4": {"Vzz_1e21_V_per_m2": 5.12, "asymmetry": 0.26, "isotope": "67Zn", "quadrupole_coupling_size_MHz": 15.1, "highest_NQR_line_MHz": 4.47}}}, "ground_state": {"method": "r²SCAN", "program": "dft", "energy_above_hull_meV_per_atom": 1, "magnetic_order": "none"}, "notes_on_the_results": {"notes": ["By Löwdin's projections, Nb's d orbitals hold 4.87 electrons, and dxy + dx²−y² − (dxz + dyz)/2 − dz² is −0.05, with z along the axis of Vzz. These counts move charge from anions to cations, so they compare only between sites with like neighbours, and to about 0.03 electron. A positive imbalance makes Vzz more positive, but uneven p orbitals, which aren't counted, often outweigh it.", "At Ta1, Ta2, Ta3, Zn1, Zn2, Zn3 and Zn4, a coarser mesh of k-points may change the gradient by up to a quarter, or by 0.04 × 10²¹ V/m² where it is small."]}, "run_times": {"this_property": ["r²SCAN single point with electric field gradients (12 atoms, 1,352 k-points): 22 s on 16 vCPUs (AMD EPYC).", "r²SCAN single point with electric field gradients (12 atoms, 600 k-points): 36 s on 4 vCPUs (AMD EPYC).", "r²SCAN single point (12 atoms, 600 k-points): 48 s on 4 vCPUs (AMD EPYC).", "Together these used 11 vCPU-minutes."]}}